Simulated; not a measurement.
{"subject": "Diffusion of one Re adatom on monolayer 1T-ZrS₂", "series": ["Adatoms on monolayer 1T-ZrS₂, in which the adatom changes", "Re adatoms on free-standing monolayers, in which the monolayer changes"], "substrate": "The cell has Zr₁₆S₃₂ and one adatom, in 14.71 × 14.71 Å at 60°, and is 18.4 Å high. The sheet is free-standing, with no atom held, and its unstrained r²SCAN+rVV10 lattice constant is 3.678 Å. The clean slab was relaxed in each semilocal method, also from one random shake, which found nothing lower by over 0.02 eV.", "method": {"r²SCAN+rVV10": "Plane-wave PAW in the DFT code, with a cutoff of 450 eV (the middle of a smooth one), 2 × 2 k-points centred on Γ, Gaussian smearing of 0.01 eV extrapolated to zero, and a dipole correction. Spin is collinear, with a free moment. Each site and saddle is converged to 0.03 eV/Å on DFT's own forces, and each saddle's DFT curvature along its path is negative or nearly zero, unless a doubt says otherwise. Forces had an SCF tolerance of 1e-6 eV an atom, which is looser than the default. Each energy had the default, and the program's search for lower electronic states.", "rev-vdW-DF2": "Converged in the same way at its own lattice constant (-0.4%), with a cutoff of 420 eV. Its points began at r²SCAN+rVV10's, and it had no search of its own for other sites or paths.", "PBEsol": "Converged in the same way at its own lattice constant (-1.2%), with a cutoff of 420 eV. Its points began at r²SCAN+rVV10's, and it had no search of its own for other sites or paths.", "HSE06+D3(BJ)": "Single points on r²SCAN+rVV10's structures, at 420 eV, with the search for lower electronic states. D3 has its published weights, under which its coefficients can jump along a path, so the barriers are HSE06's without it. Only each route's highest saddle was repeated.", "search": "The learned potential PET-MAD-S v1.6.0 and then PET-OMat-S v1.0.0, corrected to this case's 50 r²SCAN+rVV10 points, proposed the structures. From 8 unlike places it found 5 sites and traced 5 paths between sites. Exchange with the surface's atoms isn't covered. Every energy here is DFT's, but which sites a saddle joins, and the stability of each point in other directions, rest on that corrected potential.", "left_out": "The energies have no zero-point or thermal part, and no spin–orbit coupling. The cell is neutral, and the surface has no defects but those named."}, "known_errors": ["Against 87 measured barriers on flat faces, mostly of metals, r²SCAN+rVV10's median error is 26% (0.08 eV), more often too high than too low, which misses our mark of 20%. Between cases that share an adatom or a substrate and differ by over 0.1 eV, it has the right order in 169 of 186 pairs, with a mean error of 47% of the mean difference. The measurements have errors too, and those of different laboratories sometimes differ severalfold. Only 9 of them aren't on metals (Ge(001), Si(001), TiO2(110), graphene), and there the median error is 31% (0.09 eV), or 26% in PBEsol.", "Against 26 measured adsorption energies of metal atoms, nearly all on metals, r²SCAN+rVV10's median error is 26% (0.53 eV; always guessing the measured median gives 15%), and it binds too strongly in 21. That misses our mark of 10%.", "A harder search from other starts, begun on another potential, was made for 10 random cases of this sort. It changed 1 of 8 barriers by over 0.03 eV (+0.03 eV), and 1 more had a value in only one of the searches. Rearranged structures are only met by chance, and it met one over 0.1 eV below the usual search's lowest in none of those cases. In one its lowest site was 0.4 eV (15%) higher.", "In 5 random cases on sheets, a wider cell changed barriers by a mean of 0.01 eV (2% of their mean size) and at most 0.02 eV, and adsorption energies by a mean of 0.03 eV (1% of their mean size) and at most 0.08 eV. In 1 case the larger cell gave no barrier."], "meanings": "An adsorption energy is from the clean slab and the free atom, and is negative where the atom binds. A barrier for hopping is the highest saddle on the lowest route that was found from the adatom's lowest site to a copy of it, less that site's energy. A structure counts as rearranged, and not as a site, if an atom of the slab has left its place, or if the adatom lies over 2 Å below where it would touch the slab from above (by covalent radii).", "energies_eV": {"barrier for hopping, in the easiest direction": {"r²SCAN+rVV10": 0.786, "rev-vdW-DF2": 0.759, "PBEsol": 0.773, "HSE06": 0.786}, "adsorption energy": {"r²SCAN+rVV10": -4.368, "rev-vdW-DF2": -4.793, "PBEsol": -5.67, "HSE06+D3(BJ)": -4.042}}, "agreement_between_methods": ["The barrier for hopping spans 0.027 eV among these 4 methods, or 3% of their mean size.", "The adsorption energy spans 1.628 eV among these 4 methods, or 35% of their mean size.", "They agree on the sign of each energy that more than one of them gives."], "rates_per_second": {"about": "At 25, 100, 250 and 400 °C, for crossing one copy of that saddle from the site that its barrier counts from, by transition-state theory with no tunnelling or recrossing. The prefactors haven't been checked against measurements, and an error of 0.1 eV in a barrier changes a rate 49-fold at 25 °C and 5.6-fold at 400 °C.", "hopping, in the easiest direction": {"prefactor": "6.2e12, 7.8e12, 1.1e13, 1.4e13 (assumed to be kT/h, so these rates may be tenfold off or more)", "r²SCAN+rVV10": "3.2e-1, 1.9e2, 2.9e5, 1.8e7", "rev-vdW-DF2": "9.2e-1, 4.4e2, 5.3e5, 2.9e7", "PBEsol": "5.3e-1, 2.8e2, 3.9e5, 2.3e7", "HSE06": "3.2e-1, 1.9e2, 2.9e5, 1.8e7", "fastest_over_slowest": "2.9, 2.3, 1.8, 1.6"}}, "routes_in_r²SCAN+rVV10": {"barrier for hopping, in the easiest direction": "Routes of this height span the whole plane. On the corrected potential one of them has 6 moves, of 1.4, 0.4, 0.7, 0.7, 0.4 and 1.4 Å, and advances by (-1.8, 3.2) Å."}, "sites_and_saddles_in_r²SCAN+rVV10": {"lowest site": {"place": "the site above a chalcogen of the lower plane", "nearest_neighbours_A": "1 S at 2.27, 2 S at 2.28, 2 Zr at 2.86, 1 Zr at 2.89", "height_over_the_clean_slab's_outermost_atom_A": 0.56, "most_displaced_atom_of_the_slab": "S, by 0.21 Å", "adatom's_Bader_charge_e": 0.43, "adatom's_Hirshfeld_moment_muB": 0.77, "cell's_moment_muB": 1.0, "highest_filled_and_lowest_empty_level_at_the_sampled_k_points_from_the_vacuum_eV": {"r²SCAN+rVV10": [-5.48, -5.32], "HSE06+D3(BJ)": [-5.76, -5.04]}, "atoms_around_the_adatom_A": "Re 0.00 0.00 0.00; S 1.93 -1.12 -0.42; S -0.04 2.24 -0.45; S -1.96 -1.08 -0.45; Zr -0.03 -2.03 -2.02; Zr 1.74 1.04 -2.02; Zr -1.82 1.05 -1.98; S -0.04 0.03 -3.59"}, "saddle of the hop": {"energy_over_the_lowest_site_eV": 0.786, "nearest_neighbours_A": "1 S at 2.30, 1 S at 2.31, 1 S at 2.44, 1 Zr at 2.65, 1 Zr at 2.86, 1 Zr at 2.96", "height_over_the_clean_slab's_outermost_atom_A": 0.07, "most_displaced_atom_of_the_slab": "Zr, by 0.80 Å", "adatom's_Bader_charge_e": 0.34, "adatom's_Hirshfeld_moment_muB": 0.71, "cell's_moment_muB": 1.0, "highest_filled_and_lowest_empty_level_at_the_sampled_k_points_from_the_vacuum_eV": {"r²SCAN+rVV10": [-5.66, -5.1], "HSE06+D3(BJ)": [-6.0, -4.91]}, "adatom's_rough_share_of_the_motion_along_the_path": 0.32, "atoms_around_the_adatom_A": "Re 0.00 0.00 0.00; S 1.34 -1.86 0.21; S -0.87 2.14 0.01; S -2.15 -1.16 0.04; Zr 1.09 0.74 -2.30; Zr -0.50 -2.33 -1.57; Zr -2.32 0.81 -1.64; S 2.54 1.54 -0.25; S -0.84 -0.42 -3.42"}, "other site 1": {"energy_over_the_lowest_site_eV": 0.617, "nearest_neighbours_A": "2 S at 2.32, 1 S at 2.48, 1 Zr at 2.54, 1 S at 2.69, 2 Zr at 3.00", "height_over_the_clean_slab's_outermost_atom_A": -0.24, "most_displaced_atom_of_the_slab": "Zr, by 1.18 Å, with its neighbours 3 S at 2.51, 1 Re at 2.54 Å", "adatom's_Bader_charge_e": 0.34, "adatom's_Hirshfeld_moment_muB": 0.59, "cell's_moment_muB": 1.0, "highest_filled_and_lowest_empty_level_at_the_sampled_k_points_from_the_vacuum_eV": {"r²SCAN+rVV10": [-5.97, -5.39]}, "atoms_around_the_adatom_A": "Re 0.00 0.00 0.00; S 2.25 0.19 0.53; S -2.25 0.19 0.52; S 0.00 -2.48 -0.15; Zr 0.00 -0.89 -2.38; S 0.00 2.67 0.29; Zr 1.79 1.97 -1.38; Zr -1.80 1.97 -1.38; S 0.00 1.47 -3.25; Zr 3.71 -0.99 -1.19; Zr -3.71 -0.99 -1.19; S 2.13 -2.12 -2.88; S -2.13 -2.11 -2.88"}}, "clean_surface": {"band_edges_on_a_Γ_centred_3x3_mesh_from_the_vacuum_eV": {"r²SCAN+rVV10": [-6.8, -5.26], "HSE06+D3(BJ)": [-7.11, -5.08]}, "the_same_at_the_k_points_of_the_adatom's_runs,_which_can_miss_the_edges": {"r²SCAN+rVV10": [-6.8, -5.27], "HSE06+D3(BJ)": [-7.11, -5.08]}}, "free_atom": {"moment_muB": {"r²SCAN+rVV10": 5.0, "rev-vdW-DF2": 5.0, "PBEsol": 5.0, "HSE06+D3(BJ)": 5.0}}, "run_times": ["r²SCAN+rVV10 scan of a sheet's lattice constant in the DFT code (3 atoms): 15 s on 8 vCPUs (AMD EPYC).", "r²SCAN+rVV10 relaxation of a clean slab (48 atoms): 91 s on 16 vCPUs (AMD EPYC).", "search for sites and paths on the learned potential PET-MAD-S v1.6.0 (49 atoms): 159 s on 8 vCPUs (Intel Xeon).", "r²SCAN+rVV10 single points that steer the search in the DFT code, 5 runs (49 atoms): 11 to 17 s each on one H100.", "search for sites and paths on the learned potential PET-OMat-S v1.0.0, corrected to the DFT points so far, 6 runs (49 atoms): 139 to 351 s each on 8 vCPUs (AMD EPYC, Intel Xeon).", "r²SCAN+rVV10 points that settle a minimum, and its search for lower states, in the DFT code, 2 runs (49 atoms): 35 to 75 s each on one H100.", "r²SCAN+rVV10 points that settle a saddle, and its search for lower states, in the DFT code, 5 runs (49 atoms): 39 to 70 s each on one H100.", "r²SCAN+rVV10 single point of a clean slab, with the search for lower states, in the DFT code (48 atoms): 91 s on 16 vCPUs (AMD EPYC).", "r²SCAN+rVV10 states of a free atom in the DFT code (1 atoms): 34 s on 8 vCPUs (AMD EPYC).", "r²SCAN+rVV10 single point of a clean slab, for its band edges, in the DFT code (48 atoms): 8 s on one H200.", "rev-vdW-DF2 scan of a sheet's lattice constant in the DFT code (3 atoms): 20 s on 8 vCPUs (AMD EPYC).", "rev-vdW-DF2 relaxation of a clean slab, 2 runs (48 atoms): 13 to 60 s each on 16 vCPUs (AMD EPYC).", "rev-vdW-DF2 single point of a clean slab, with the search for lower states, in the DFT code (48 atoms): 45 s on 16 vCPUs (AMD EPYC).", "rev-vdW-DF2 states of a free atom in the DFT code (1 atoms): 17 s on 8 vCPUs (AMD EPYC).", "rev-vdW-DF2 points that settle a minimum, and its search for lower states, in the DFT code (49 atoms): 32 s on one H100.", "rev-vdW-DF2 points that settle a saddle, and its search for lower states, in the DFT code (49 atoms): 28 s on one H100.", "PBEsol scan of a sheet's lattice constant in the DFT code (3 atoms): 11 s on 8 vCPUs (AMD EPYC).", "PBEsol relaxation of a clean slab, 2 runs (48 atoms): 12 to 39 s each on 16 vCPUs (AMD EPYC).", "PBEsol single point of a clean slab, with the search for lower states, in the DFT code (48 atoms): 30 s on 16 vCPUs (AMD EPYC).", "PBEsol states of a free atom in the DFT code (1 atoms): 11 s on 8 vCPUs (AMD EPYC).", "PBEsol points that settle a minimum, and its search for lower states, in the DFT code (49 atoms): 35 s on one H100.", "PBEsol points that settle a saddle, and its search for lower states, in the DFT code (49 atoms): 29 s on one H100.", "HSE06+D3(BJ) single point of a clean slab, with the search for lower states, in the DFT code (48 atoms): 27 s on one H200.", "HSE06+D3(BJ) states of a free atom in the DFT code (1 atoms): 40 s on 8 vCPUs (AMD EPYC 9755).", "HSE06+D3(BJ) single point of a clean slab, for its band edges, in the DFT code (48 atoms): 14 s on one H200.", "HSE06+D3(BJ) single points, with the search for lower states, in the DFT code (49 atoms): 88 s on one H100."]}